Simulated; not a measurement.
{"formula": "Sr2CaWO6", "space_group": "P2_1/c", "property": "the gap and the moments in HISS, a hybrid with two range separations", "method": {"name": "a middle-range hybrid, starting from the crystal as relaxed in r²SCAN", "program": "dft", "run_in": "HISS", "in_general": "HISS has exact exchange only at middle range (Lucero et al., 2012). Spin–orbit coupling and zero-point motion are left out. Allowing for those, in our tests it usually beat HSE06 in main-group semiconductors above 1.5 eV (tetrahedral ones mostly within 0.3), copper and silver halides, and wide-gap ionic crystals, though there it stays too narrow. Narrower gaps were too wide, and transition-metal oxides' by up to 3 eV. The DFT code gives the levels and the moments, and our own scripts find the band edges among them.", "caveats": ["The authors of HISS fitted its three parameters partly to the band gaps of a small set of solids, and this crystal may have been among them."]}, "notes": ["The DFT code calculated the crystal as relaxed in r²SCAN, with no atom moved, in HISS, which has exact exchange only at middle range, on PBE: at most 36%, where two electrons are 0.8 Å apart, and none where they meet or are far apart."], "structure": {"cell": {"a": 5.759, "b": 5.876, "c": 10.026, "beta": 125.22}, "sites": [["Sr", "4e", 0.2391, 0.0426, 0.7485], ["Ca", "2a", 0, 0, 0], ["W", "2d", 0.5, 0, 0.5], ["O", "4e", 0.1918, 0.1874, 0.4602], ["O", "4e", 0.2691, 0.7325, 0.4524], ["O", "4e", 0.3557, 0.0271, 0.2733]], "relaxed_in": "r²SCAN", "starting_structure": "a measured one from the Crystallography Open Database"}, "values": {"band_gap_by_HISS_in_eV": 5.37, "excess_of_the_least_direct_gap_over_the_band_gap_by_HISS_in_eV": 0.05}, "notes_on_the_results": {"notes": ["Band gap (HISS): 5.37 eV, indirect, from the zone-boundary point k = (0.5, 0, −1) to Γ. The least direct gap is 5.42 eV, at Γ. r²SCAN's own gap is 3.59 eV, from a point near k = (0.02, 0.37, 0.22) to Γ, and its least direct gap is 3.63 eV. Here k is in the reciprocal axes of the conventional cell."]}, "run_times": {"this_calculation": ["HISS single point with band energies (20 atoms, 24 k-points, bands at 8 k-points): 93 s on 16 vCPUs (AMD EPYC)."]}}